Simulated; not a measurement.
{"formula": "BaSrInSbO6", "space_group": "F-43m", "property": "effective masses", "method": {"name": "r²SCAN without spin–orbit coupling or phonons, as the bare bands' conductivity masses, averaged over each edge's carriers at 300 K", "program": "The DFT code and BoltzTraP2 26.3.1", "known_error": "In our tests against HSE06 with spin–orbit coupling, r²SCAN's mean masses were 8% off for the electrons of 12 semiconductors and 13% off for the holes of nine, which were mostly too light."}, "notes": ["The distance to the next band is the least at one k-point, among the states within 0.1 eV of the edge.", "The remaining notes are on the crystal's structure and ground state.", "The gap of an oxide of Zn, Cd, In or tetravalent Sn in r²SCAN is often half the real one."], "values": {"electron_mass_mₑ": 0.23, "electron_density_of_states_mass_mₑ": 0.23, "effective_density_of_conduction_states_at_300_K_per_cm3": 2.7e+18, "conduction_bottom_at": "Γ", "distance_to_the_next_conduction_band_eV": 3.7, "hole_mass_mₑ": 2.0, "hole_density_of_states_mass_mₑ": 6.2, "effective_density_of_valence_states_at_300_K_per_cm3": 3.8e+20, "valence_top_at": "Γ", "distance_to_the_next_valence_band_eV": 0.0}, "structure": {"cell": {"a": 8.221}, "sites": [["Ba", "4a", 0, 0, 0], ["Sr", "4b", 0.5, 0.5, 0.5], ["In", "4c", 0.25, 0.25, 0.25], ["Sb", "4d", 0.75, 0.75, 0.75], ["O", "24g", 0.5095, 0.25, 0.25]], "relaxed_in": "r²SCAN", "starting_structure": "a calculated one from the Materials Project"}, "ground_state": {"method": "r²SCAN", "program": "dft", "energy_above_hull_meV_per_atom": 24, "magnetic_order": "none"}, "notes_on_the_results": {"notes": ["Three bands meet at the valence top."]}, "run_times": {"this_property": ["r²SCAN single point with band energies, 4 runs (10 atoms, 4×4×4 k-mesh): from 9 s (bands at 20 k-points) to 24 s (bands at 111 k-points) on 4 vCPUs (AMD EPYC), summing to 66 s.", "r²SCAN single point with band energies, 2 runs (10 atoms, 4×4×4 k-mesh, bands at 320 k-points): 11 to 21 s each on 16 vCPUs (AMD EPYC).", "BoltzTraP2, band interpolation and Boltzmann transport (10 atoms, 4 bands, 242 irreducible k-points): 11 s on 4 vCPUs (AMD EPYC).", "Together these used 14 vCPU-minutes."]}}